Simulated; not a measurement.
{"formula": "Mg2NiIr3Sn4", "space_group": "P-4m2", "property": "electric field gradients and quadrupole couplings", "method": {"name": "r²SCAN", "program": "our DFT code", "known_error": "These runs use's own PAW data, which differ from the ground state's."}, "notes": ["The gradients are for atoms at rest. Vzz is the tensor's principal value of largest size. A coupling is the size of eQVzz/h, for the isotope's tabulated quadrupole moment Q (Stone, IAEA, INDC(NDS)-0833, 2021). A site's number counts its element's sites in the structure's order.", "Spin–orbit coupling is left out, which can move the gradients at and beside Ir and Sn. In our tests it moved some heavy elements' by next to nothing, and Bi's in Bi₂Se₃ by over half."], "caution": "Some of these results are doubtful; see the notes after them.", "structure": {"cell": {"a": 4.131, "c": 11.667}, "sites": [["Mg", "2g", 0, 0.5, 0.2665], ["Ni", "1a", 0, 0, 0], ["Ir", "1b", 0.5, 0.5, 0], ["Ir", "2g", 0, 0.5, 0.6449], ["Sn", "1c", 0.5, 0.5, 0.5], ["Sn", "1d", 0, 0, 0.5], ["Sn", "2g", 0, 0.5, 0.8667]], "relaxed_in": "r²SCAN", "starting_structure": "a guess, made by putting other elements into a known structure and scaling its cell"}, "values": {"sites": {"Mg": {"Vzz_1e21_V_per_m2": 1.64, "asymmetry": 0.06, "isotope": "25Mg", "quadrupole_coupling_size_MHz": 7.91, "highest_NQR_line_MHz": 2.37}, "Ni": {"Vzz_1e21_V_per_m2": 0.75, "asymmetry": 0.0, "isotope": "61Ni", "quadrupole_coupling_size_MHz": 2.93, "highest_NQR_line_MHz": 1.47}, "Ir1": {"Vzz_1e21_V_per_m2": 11.9, "asymmetry": 0.0, "Vzz_axis": "along c", "isotope": "191Ir", "quadrupole_coupling_size_MHz": 235, "highest_NQR_line_MHz": 117}, "Ir2": {"Vzz_1e21_V_per_m2": -14.4, "asymmetry": 0.15, "Vzz_axis": "along c (towards a neighbouring Sn)", "isotope": "191Ir", "quadrupole_coupling_size_MHz": 283, "highest_NQR_line_MHz": 142}, "Sn1": {"Vzz_1e21_V_per_m2": -8.55, "asymmetry": 0.0}, "Sn2": {"Vzz_1e21_V_per_m2": -8.63, "asymmetry": 0.0}, "Sn3": {"Vzz_1e21_V_per_m2": -17.1, "asymmetry": 0.75}}}, "ground_state": {"method": "r²SCAN", "program": "our DFT code", "energy_above_hull_meV_per_atom": 240, "magnetic_order": "none"}, "notes_on_the_results": {"notes": ["By Löwdin's projections in our DFT code, Ir1's d orbitals hold 8.27 electrons, and dxy + dx²−y² − (dxz + dyz)/2 − dz² is −0.09, with z along the axis of Vzz; Ir2's d orbitals hold 8.39 electrons, and dxy + dx²−y² − (dxz + dyz)/2 − dz² is +0.10, with z along the axis of Vzz. These counts move charge from anions to cations, so they compare only between sites with like neighbours, and to about 0.03 electron. A positive imbalance makes Vzz more positive, but uneven p orbitals, which aren't counted, often outweigh it.", "The gradient at Ir1 and Ir2 is less sure than the known error says.", "The gradient at Ni is less sure than the known error says. In our repeats of gradients over 0.3 × 10²¹ V/m² that passed our other checks, our DFT code's and VASP's sizes differed by over a quarter at 17 of 48 sites of Ni, against 4% of the sites of most other elements.", "At Mg, Ni, Sn1, Sn2 and Sn3, a coarser mesh of k-points may change the gradient by up to a quarter, or by 0.04 × 10²¹ V/m² where it is small."]}, "run_times": {"this_property": ["Our DFT code, r²SCAN single point with electric field gradients (10 atoms, 1,960 k-points): 2.5 min on 4 vCPUs (Intel Xeon).", "Our DFT code, r²SCAN single point with electric field gradients on a coarser k-mesh as a check (10 atoms, 968 k-points): 99 s on 4 vCPUs (Intel Xeon).", "Our DFT code, r²SCAN single point (10 atoms, 432 k-points): 43 s on 4 vCPUs (AMD EPYC).", "Together these used 20 vCPU-minutes."]}}